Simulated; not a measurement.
{"molecule": "RuCl(CO)3", "what": "The cross section and rate for the ionisation of tricarbonylchlororuthenium by electrons, with its polarisability, in the gas", "formula": "C3ClO3Ru", "ligands": {"CO": "carbonyl"}, "about": "Each species is calculated as one molecule in vacuum, in its lowest form found. Molecules are chosen to fill series, and some have never been made.", "series": ["The ions of MCl(CO)3, in the gas", "The ions of Ru(CO)3X, in the gas", "The ions of RuClₙ(CO)3, in the gas", "The ions of RuCl(CO)ₙ, in the gas"], "method": {"structure": "The lowest form found of the neutral, a doublet, from starts that the learned potential OrbMol-v2 proposed. It was relaxed in ωB97X-D3(BJ), in PySCF.", "cross_section": "The binary-encounter-Bethe (BEB) model of Kim and Rudd (Phys. Rev. A 50, 3954), a formula with no fitted constant, on the binding and kinetic energies of Hartree–Fock orbitals from PySCF 2.15.1. Those are in def2-TZVP. The level with the largest share (90%) of the orbital that ωB97X-D3(BJ)'s ion lacks is moved to ωB97M-V's vertical ionisation energy, as is any that lies above that, and the others keep Hartree–Fock's energies, which are often too deep. The rates depend strongly on those levels, so they're rougher than the peak. It's the total over all the ions that a collision gives, but leaves out excitation followed by autoionisation. Orbitals of like energies are listed together. Atoms beyond Ne have that basis uncontracted, and SBKJC core potentials, after Huo and Kim (Chem. Phys. Lett. 319, 576). Ionisation from those cores is left out.", "on_G₀W₀'s_levels": "The same sum, on ωB97X-D3(BJ)'s orbitals in that basis, with their binding energies from PySCF's G₀W₀ (density-fitted, by analytic continuation), and with no level moved. Each estimates a band of the photoelectron spectrum, without spin–orbit coupling, though beyond about 20 eV a real band often breaks up into satellites. Levels that DFT puts deeper than 40 eV only keep DFT's energies, and are marked so. A level's make-up is Löwdin's, in the free atoms' orbitals. Each spin has levels of its own, which only roughly stand for the ion's multiplets.", "dipole_and_polarisability": "ωB97M-V without its VV10 term, in PySCF, with all electrons in x2c-TZVPPall and diffuse functions. The polarisability is the electronic part alone, from the dipole in small static fields."}, "checks_against_measurements": ["On 1 measured peak cross section of a transition metal's compound, BEB on Hartree–Fock's levels is off by 0.30 Å² (2.0%), but that is too few to judge. BEB on G₀W₀'s levels is off by 9.7%.", "The rates, and the cross sections away from the peak, aren't checked.", "On 23 measured first photoelectron bands of transition metals' compounds (mostly closed shells), G₀W₀ is off by a mean of 0.25 eV (2.6%) and at most 0.7 eV, which passes the limit of 5% that was set beforehand. Their deeper levels aren't checked.", "On 16 measured polarisabilities (of hydrides, halides, three metallocenes and OsO4), ωB97M-V is off by a mean of 0.31 Å³ (3.6%), which passes the limit of 6% that was set beforehand, as do its trends. It had no case like this one, so this counts as unchecked."], "vertical_ionisation_energy_eV": {"ωB97M-V": 9.14, "PBE0-D3(BJ)": 9.14, "r²SCAN-D4": 9.14, "B2GP-PLYP-D3(BJ)": 9.35, "CCSD(T)": 9.16}, "Hartree–Fock_orbitals_[binding_eV,kinetic_eV,electrons]": [[10.2, 40.3, 2, "moved to the ionisation energy"], [10.4, 34.9, 2], [11.6, 41.7, 1], [11.6, 63.3, 1], [12.0, 26.4, 1], [12.2, 64.0, 1], [12.4, 45.0, 3], [12.7, 50.2, 1], [13.2, 55.3, 1], [17.2, 50.8, 2], [18.2, 53.2, 7], [18.6, 52.0, 7], [19.7, 50.4, 2], [22.7, 70.6, 4], [23.1, 66.0, 2], [27.4, 15.0, 2], [42.1, 78.1, 6], [59.0, 60.6, 1], [60.4, 59.3, 2], [62.0, 59.6, 3], [88.3, 37.1, 2], [310.5, 436.1, 6], [563.0, 794.4, 6]], "BEB_cross_section_Å²": {"10 eV": 0.121, "12 eV": 0.626, "15 eV": 2.14, "20 eV": 4.68, "30 eV": 9.44, "50 eV": 13.9, "70 eV": 15.2, "100 eV": 15.3, "200 eV": 12.9, "500 eV": 7.91, "1000 eV": 4.89}, "its_peak": {"eV": 86, "Å²": 15.4}, "BEB_rate_coefficient_for_Maxwellian_electrons_m³_per_s": {"kT = 2 eV": {"value": 3.6e-16, "with_the_methods'_highest_and_lowest_ionisation_energies": [3.4e-16, 3.6e-16]}, "kT = 3 eV": {"value": 2.8e-15, "with_the_methods'_highest_and_lowest_ionisation_energies": [2.7e-15, 2.8e-15]}, "kT = 5 eV": {"value": 1.8e-14, "with_the_methods'_highest_and_lowest_ionisation_energies": [1.8e-14, 1.8e-14]}, "kT = 10 eV": {"value": 9.6e-14, "with_the_methods'_highest_and_lowest_ionisation_energies": [9.5e-14, 9.6e-14]}}, "on_G₀W₀'s_levels": {"G₀W₀_levels_[binding_eV,kinetic_eV,electrons,make-up]": [[9.2, 45.8, 1, "49% Cl 3p, 38% Ru 4d"], [9.5, 40.6, 2, "63% Cl 3p, 28% Ru 4d"], [9.6, 36.6, 1, "75% Cl 3p, 20% Ru 4d"], [9.9, 55.6, 1, "71% Ru 4d"], [9.9, 62.8, 1, "85% Ru 4d"], [10.4, 63.6, 1, "86% Ru 4d"], [11.0, 40.0, 1, "49% Cl 3p, 45% Ru 4d"], [11.2, 46.4, 2, "52% Ru 4d, 34% Cl 3p"], [11.3, 28.8, 1, "81% Cl 3p"], [11.4, 32.2, 1, "72% Cl 3p"], [11.5, 52.2, 1, "56% Ru 4d, 21% Cl 3p"], [15.2, 51.6, 2, "40% C 2s, 29% C 2p"], [16.3, 54.0, 6, "54% O 2p, 27% C 2p"], [17.1, 53.9, 10, "58% O 2p, 28% C 2p"], [19.4, 67.7, 2, "44% O 2p, 24% C 2s"], [19.9, 72.1, 2, "58% O 2p, 21% O 2s"], [20.1, 63.3, 2, "37% O 2p, 26% C 2s"], [23.2, 15.3, 2, "91% Cl 3s"], [35.2, 78.7, 2, "57% O 2s"], [36.1, 79.6, 4, "57% O 2s"], [53.8, 60.2, 3, "98% Ru 4p", "DFT's"], [54.6, 60.1, 3, "98% Ru 4p", "DFT's"], [77.7, 37.5, 2, "95% Ru 4s", "DFT's"], [283.9, 435.3, 6, "99% C 1s", "DFT's"], [526.2, 793.7, 6, "100% O 1s", "DFT's"]], "BEB_cross_section_Å²": {"10 eV": 0.154, "12 eV": 1.13, "15 eV": 3.04, "20 eV": 6.4, "30 eV": 12.0, "50 eV": 16.7, "70 eV": 18.1, "100 eV": 18.0, "200 eV": 14.9, "500 eV": 9.04, "1000 eV": 5.56}, "its_peak": {"eV": 82, "Å²": 18.2}, "BEB_rate_coefficient_for_Maxwellian_electrons_m³_per_s": {"kT = 2 eV": 5.5e-16, "kT = 3 eV": 4.1e-15, "kT = 5 eV": 2.5e-14, "kT = 10 eV": 1.2e-13}, "agreement": "Its first level, at 9.17 eV, is within 1% of ωB97M-V's vertical ionisation energy without its spin–orbit shift. Its peak is 18% above that on Hartree–Fock's levels, and its rate at kT = 3 eV is 44% above theirs."}, "in_ωB97M-V": {"dipole_moment_D": 3.25, "mean_polarisability_Å³": 14.4}, "atoms_in_ωB97X-D3(BJ)_Å": "Ru 0.000 0.000 0.000; Cl -1.134 0.208 -2.046; C 1.382 -1.024 -0.968; O 2.160 -1.606 -1.541; C -1.463 1.041 0.821; O -2.308 1.637 1.270; C 0.905 -0.174 1.640; O 1.452 -0.281 2.634", "run_times": ["ωB97X-D3(BJ) relaxations of a neutral species, with its vibrations, and its single points in four functionals and with spin–orbit coupling, and its ions at that structure, its Hartree–Fock orbitals and its dipole in small fields, in PySCF (8 atoms): 2,791 s on 8 vCPUs (AMD EPYC).", "ωB97X-D3(BJ) single points of a neutral and its cation, with the neutral's Hartree–Fock orbitals and G0W0 levels, in PySCF (8 atoms): 172 s on 8 vCPUs (Intel Xeon)."]}